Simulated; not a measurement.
{"formula": "Nd3FeO6", "space_group": "Cmc2_1", "property": "effective masses", "method": {"name": "r²SCAN+U without spin–orbit coupling or phonons, as the bare bands' conductivity masses, averaged over each edge's carriers at 300 K", "program": "Our DFT code and BoltzTraP2 26.3.1"}, "notes": ["A carrier's mass is the harmonic mean over directions.", "The distance to the next band is the least at one k-point, among the states within 0.1 eV of the edge.", "A density-of-states mass is that of one band with both spins which would hold as many carriers.", "Real 4f levels, which are left out, can lie within the gap, and then take the place of a band edge.", "The moments are held in their order, which a real crystal may have lost at 300 K. Another order, even of nearly the same energy, can halve or double a heavy mass.", "These masses can depend strongly on the U, and with the same U two codes differed by a quarter in one of our tests. Real carriers in such a crystal may hop as small polarons, which are left out.", "Coordinates of k are in the reciprocal axes of the conventional cell.", "The remaining notes are on the crystal's structure and ground state.", "Nd is calculated as trivalent, with its 4f electrons held in the core, so their moment and levels are left out. Its PAW file is pslibrary's, regenerated with an added f projector that was set by agreement with VASP.", "In our tests on oxides, the gap in r²SCAN with a U missed measured ones by 0.5 eV on average, and was about as often too wide as too narrow.", "r²SCAN+U can choose the wrong magnetic order, or give one to a crystal that really has none."], "caution": "Some of these results are doubtful; see the notes after them.", "structure": {"cell": {"a": 9.221, "b": 11.562, "c": 5.634}, "sites": [["Nd", "4a", 0, 0.104, 0], ["Nd", "8b", 0.1926, 0.394, 0.0438], ["Fe", "4a", 0, 0.3082, 0.5759], ["O", "4a", 0, 0.2842, 0.2442], ["O", "4a", 0, 0.4586, 0.7152], ["O", "8b", 0.1544, 0.2393, 0.7469], ["O", "8b", 0.1598, 0.0132, 0.2731]], "relaxed_in": "r²SCAN+U (U = 2.5 eV on Fe)", "starting_structure": "a calculated one from the Materials Project"}, "values": {"electron_mass_mₑ": 6.5, "electron_masses_by_direction_mₑ": {"along c": 4.8, "along a": 7.7, "along b": 8.1}, "electron_density_of_states_mass_mₑ": 5.3, "effective_density_of_conduction_states_at_300_K_per_cm3": 3e+20, "conduction_bottom_at": "near k = (0, 0, 0.24)", "distance_to_the_next_conduction_band_of_its_spin_eV": 0.0, "distance_to_the_conduction_bottom_of_the_other_spin_eV": 1.22, "hole_mass_mₑ": 8.9, "hole_masses_by_direction_mₑ": {"along c": 4.6, "along b": 13, "along a": 23}, "hole_density_of_states_mass_mₑ": 7.1, "effective_density_of_valence_states_at_300_K_per_cm3": 4.8e+20, "valence_top_at": "zone-boundary point k = (0.5, 0.5, 0)", "distance_to_the_next_valence_band_of_its_spin_eV": 0.01, "distance_to_the_valence_top_of_the_other_spin_eV": 0.25}, "ground_state": {"method": "r²SCAN+U", "program": "our DFT code", "energy_above_hull_meV_per_atom": 9, "magnetic_order_without_4f_moments": "ferromagnetic"}, "notes_on_the_results": {"on_the_method": {"known_error": "We have no test on magnets or on bands as narrow as its electrons' and holes', whose masses depend strongly on the functional and the U, and whose real carriers often hop as small polarons."}}, "run_times": {"this_property": ["Our DFT code, r²SCAN+U single point with band energies, 6 runs (20 atoms, 128 k-points, spin-polarised): from 25 s (bands at 1 k-point) to 1.7 min (bands at 320 k-points) on 16 vCPUs (AMD EPYC), summing to 6.3 min.", "BoltzTraP2, band interpolation and Boltzmann transport (20 atoms, 20 bands, 338 irreducible k-points): 11 s on 4 vCPUs (AMD EPYC).", "Together these used 1.7 vCPU-hours."]}}